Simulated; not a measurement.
{"formula": "KAlH2", "space_group": "Cmcm", "property": "band gap", "method": {"name": "HSE06, without phonons or spin–orbit coupling, but for the values that name the coupling", "program": "dft", "known_error": "In our tests on 150 semiconductors to which it gave 1 to 4 eV, HSE06 missed the measured gap by 0.3 eV on average, and was up to about 1 eV too narrow in ionic ones."}, "values": {"band_gap_eV": 1.77, "gap_type": "direct", "valence_top_at": "Γ", "conduction_bottom_at": "Γ", "least_direct_gap_eV": 1.77, "band_gap_with_spin_orbit_eV": 1.77}, "structure": {"cell": {"a": 5.435, "b": 12.145, "c": 4.678}, "sites": [["K", "4c", 0, 0.1527, 0.25], ["Al", "4c", 0, 0.4472, 0.25], ["H", "8g", 0.2327, 0.3575, 0.25]], "relaxed_in": "r²SCAN", "starting_structure": "a calculated one from the Open Quantum Materials Database"}, "ground_state": {"method": "r²SCAN", "program": "dft", "energy_above_hull_meV_per_atom": 10, "band_gap_eV": 1.4, "magnetic_order": "none"}, "notes_on_the_results": {"notes": ["Spin–orbit coupling doesn't change the gap in r²SCAN on this structure, and so is taken not to change HSE06's."]}, "run_times": {"this_property": ["HSE06 single point with band energies (8 atoms, 90 k-points, bands at 4 k-points): 8 s on 16 vCPUs (AMD EPYC).", "r²SCAN+SOC single point with band energies (8 atoms, 75 k-points, with a search for the band edges over many further k-points): 9 s on 16 vCPUs (Intel Xeon).", "Together these used 4.5 vCPU-minutes.", "Of these, the runs added for a study of the band edges with spin–orbit coupling (methods run: r²SCAN+SOC) used 2.4 vCPU-minutes.", "A calculation may also rest on runs that weren't added for it."]}}